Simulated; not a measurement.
{"formula": "Pb2CrO5", "space_group": "C2/m", "property": "infrared spectrum", "method": {"name": "r²SCAN, from the harmonic vibrations at Γ and the Born charges", "program": "dft", "known_error": "In our tests of r²SCAN on 200 measured infrared and Raman lines of 41 crystals, half of the frequencies were within 1.6% and nine in ten within 7%, soft ones worst, but no intensity was compared with a measurement."}, "notes": ["By symmetry, the optical modes are 14Ag + 10Bg, seen in Raman spectra alone; and 8Au + 13Bu, seen in infrared spectra alone.", "Only a few kinds of bond are examined in naming a mode's motion, so it may also stretch others.", "The lines are at their harmonic, transverse frequencies. Stability away from Γ wasn't calculated. Intensities are areas, averaged over directions and for a mole of the formula as it's written. A relative one has the largest as 100, and is null where symmetry forbids the line. Brackets give the direction of the field that is absorbed. Only the main shares of the kinetic energy are given.", "The values leave out spin–orbit coupling.", "The remaining notes are on the crystal's structure and ground state.", "The gap in r²SCAN is typically 20 to 30% too narrow, by our tests."], "caution": "Some of these results are doubtful; see the notes after them.", "structure": {"cell": {"a": 13.994, "b": 5.705, "c": 7.16, "beta": 114.59}, "sites": [["Pb", "4i", 0.0197, 0, 0.2656], ["Pb", "4i", 0.3576, 0, 0.8897], ["Cr", "4i", 0.3298, 0, 0.3394], ["O", "4g", 0, 0.2478, 0], ["O", "4i", 0.2044, 0, 0.2944], ["O", "4i", 0.403, 0, 0.5897], ["O", "8j", 0.1458, 0.2681, 0.7692]], "relaxed_in": "r²SCAN", "starting_structure": "a measured one from the Crystallography Open Database"}, "values": {"infrared_active_lines": 21, "strongest_line_cm-1": 877, "its_intensity_km_per_mol": 1282, "total_intensity_km_per_mol": 6367, "highest_polar_longitudinal_frequency_cm-1": 956, "lines": [{"frequency_cm-1": 40, "symmetry": "Ag", "relative_intensity": null, "raman_active": true, "kinetic_energy": "Pb 90%"}, {"frequency_cm-1": 42, "symmetry": "Bg", "relative_intensity": null, "raman_active": true, "kinetic_energy": "Pb 77%, O 23%"}, {"frequency_cm-1": 48, "symmetry": "Au (∥ b)", "relative_intensity": 13, "raman_active": false, "kinetic_energy": "O 49%, Cr 30%, Pb 21%", "motion": "shifts CrO₄ groups"}, {"frequency_cm-1": 51, "symmetry": "Bg", "relative_intensity": null, "raman_active": true, "kinetic_energy": "Pb 68%, O 20%"}, {"frequency_cm-1": 67, "symmetry": "Ag", "relative_intensity": null, "raman_active": true, "kinetic_energy": "Pb 81%"}, {"frequency_cm-1": 69, "symmetry": "Bu (⊥ b)", "relative_intensity": 2, "raman_active": false, "kinetic_energy": "Pb 89%"}, {"frequency_cm-1": 72, "symmetry": "Bu (⊥ b)", "relative_intensity": 0, "raman_active": false, "kinetic_energy": "Pb 91%"}, {"frequency_cm-1": 77, "symmetry": "Au (∥ b)", "relative_intensity": 0, "raman_active": false, "kinetic_energy": "O 80%, Pb 20%", "motion": "turns CrO₄ groups"}, {"frequency_cm-1": 84, "symmetry": "Bg", "relative_intensity": null, "raman_active": true, "kinetic_energy": "O 68%, Pb 19%"}, {"frequency_cm-1": 87, "symmetry": "Ag", "relative_intensity": null, "raman_active": true, "kinetic_energy": "Pb 42%, O 40%, Cr 19%"}, {"frequency_cm-1": 93, "symmetry": "Bu (⊥ b)", "relative_intensity": 17, "raman_active": false, "kinetic_energy": "O 48%, Cr 28%, Pb 24%", "motion": "shifts CrO₄ groups"}, {"frequency_cm-1": 95, "symmetry": "Bg", "relative_intensity": null, "raman_active": true, "kinetic_energy": "O 61%, Pb 21%, Cr 19%"}, {"frequency_cm-1": 100, "symmetry": "Au (∥ b)", "relative_intensity": 0, "raman_active": false, "kinetic_energy": "O 74%, Pb 25%", "motion": "turns CrO₄ groups"}, {"frequency_cm-1": 100, "symmetry": "Bu (⊥ b)", "relative_intensity": 24, "raman_active": false, "kinetic_energy": "O 39%, Pb 31%, Cr 30%", "motion": "shifts CrO₄ groups"}, {"frequency_cm-1": 102, "symmetry": "Ag", "relative_intensity": null, "raman_active": true, "kinetic_energy": "Pb 45%, O 34%, Cr 21%"}, {"frequency_cm-1": 106, "symmetry": "Bg", "relative_intensity": null, "raman_active": true, "kinetic_energy": "O 87%", "motion": "turns CrO₄ groups"}, {"frequency_cm-1": 118, "symmetry": "Ag", "relative_intensity": null, "raman_active": true, "kinetic_energy": "O 41%, Pb 32%, Cr 26%"}, {"frequency_cm-1": 119, "symmetry": "Ag", "relative_intensity": null, "raman_active": true, "kinetic_energy": "O 79%", "motion": "turns CrO₄ groups"}, {"frequency_cm-1": 129, "symmetry": "Au (∥ b)", "relative_intensity": 0, "raman_active": false, "kinetic_energy": "Pb 56%, O 44%"}, {"frequency_cm-1": 130, "symmetry": "Bu (⊥ b)", "relative_intensity": 3, "raman_active": false, "kinetic_energy": "O 92%", "motion": "turns CrO₄ groups"}, {"frequency_cm-1": 149, "symmetry": "Ag", "relative_intensity": null, "raman_active": true, "kinetic_energy": "Pb 97%"}, {"frequency_cm-1": 296, "symmetry": "Bg", "relative_intensity": null, "raman_active": true, "kinetic_energy": "O 99%", "motion": "stretches Pb–O"}, {"frequency_cm-1": 313, "symmetry": "Au (∥ b)", "relative_intensity": 47, "raman_active": false, "kinetic_energy": "O 96%", "motion": "stretches Pb–O"}, {"frequency_cm-1": 325, "symmetry": "Bu (⊥ b)", "relative_intensity": 13, "raman_active": false, "kinetic_energy": "O 98%", "motion": "stretches Pb–O"}, {"frequency_cm-1": 331, "symmetry": "Bg", "relative_intensity": null, "raman_active": true, "kinetic_energy": "O 98%", "motion": "bends CrO₄ groups"}, {"frequency_cm-1": 337, "symmetry": "Au (∥ b)", "relative_intensity": 2, "raman_active": false, "kinetic_energy": "O 100%", "motion": "bends CrO₄ groups"}, {"frequency_cm-1": 352, "symmetry": "Bg", "relative_intensity": null, "raman_active": true, "kinetic_energy": "O 99%", "motion": "stretches Pb–O"}, {"frequency_cm-1": 356, "symmetry": "Ag", "relative_intensity": null, "raman_active": true, "kinetic_energy": "O 99%", "motion": "bends CrO₄ groups"}, {"frequency_cm-1": 360, "symmetry": "Au (∥ b)", "relative_intensity": 1, "raman_active": false, "kinetic_energy": "O 78%, Cr 22%", "motion": "bends CrO₄ groups"}, {"frequency_cm-1": 366, "symmetry": "Bu (⊥ b)", "relative_intensity": 33, "raman_active": false, "kinetic_energy": "O 90%", "motion": "stretches Pb–O"}, {"frequency_cm-1": 369, "symmetry": "Bg", "relative_intensity": null, "raman_active": true, "kinetic_energy": "O 80%, Cr 20%", "motion": "bends CrO₄ groups"}, {"frequency_cm-1": 384, "symmetry": "Bu (⊥ b)", "relative_intensity": 4, "raman_active": false, "kinetic_energy": "O 79%, Cr 21%", "motion": "bends CrO₄ groups"}, {"frequency_cm-1": 396, "symmetry": "Ag", "relative_intensity": null, "raman_active": true, "kinetic_energy": "O 83%, Cr 17%", "motion": "bends CrO₄ groups"}, {"frequency_cm-1": 397, "symmetry": "Ag", "relative_intensity": null, "raman_active": true, "kinetic_energy": "O 80%, Cr 20%", "motion": "bends CrO₄ groups"}, {"frequency_cm-1": 400, "symmetry": "Bu (⊥ b)", "relative_intensity": 12, "raman_active": false, "kinetic_energy": "O 96%", "motion": "stretches Pb–O"}, {"frequency_cm-1": 418, "symmetry": "Bu (⊥ b)", "relative_intensity": 28, "raman_active": false, "kinetic_energy": "O 84%", "motion": "stretches Pb–O"}, {"frequency_cm-1": 488, "symmetry": "Ag", "relative_intensity": null, "raman_active": true, "kinetic_energy": "O 97%", "motion": "stretches Pb–O"}, {"frequency_cm-1": 866, "symmetry": "Ag", "relative_intensity": null, "raman_active": true, "kinetic_energy": "O 70%, Cr 30%", "motion": "stretches Cr–O antisymmetrically"}, {"frequency_cm-1": 877, "symmetry": "Bu (⊥ b)", "relative_intensity": 100, "raman_active": false, "kinetic_energy": "O 73%, Cr 27%", "motion": "stretches Cr–O antisymmetrically"}, {"frequency_cm-1": 881, "symmetry": "Ag", "relative_intensity": null, "raman_active": true, "kinetic_energy": "O 65%, Cr 35%", "motion": "stretches Cr–O antisymmetrically"}, {"frequency_cm-1": 881, "symmetry": "Au (∥ b)", "relative_intensity": 67, "raman_active": false, "kinetic_energy": "O 65%, Cr 35%", "motion": "stretches Cr–O antisymmetrically"}, {"frequency_cm-1": 882, "symmetry": "Bu (⊥ b)", "relative_intensity": 88, "raman_active": false, "kinetic_energy": "O 71%, Cr 29%", "motion": "stretches Cr–O antisymmetrically"}, {"frequency_cm-1": 888, "symmetry": "Bg", "relative_intensity": null, "raman_active": true, "kinetic_energy": "O 65%, Cr 35%", "motion": "stretches Cr–O antisymmetrically"}, {"frequency_cm-1": 903, "symmetry": "Ag", "relative_intensity": null, "raman_active": true, "kinetic_energy": "O 92%", "motion": "stretches Cr–O"}, {"frequency_cm-1": 907, "symmetry": "Bu (⊥ b)", "relative_intensity": 40, "raman_active": false, "kinetic_energy": "O 86%", "motion": "stretches Cr–O"}]}, "ground_state": {"method": "r²SCAN", "program": "dft", "energy_above_hull_meV_per_atom": 0, "magnetic_order": "none"}, "notes_on_the_results": {"notes": ["The second strongest line, at 882 cm⁻¹, is 88% as strong as the strongest, so a small error could make them change places.", "The Born charges, as means over directions and each element's atoms, are 3.32 for Pb, 3.29 for Cr and −1.99 for O. A line's dipole needn't follow from the mean Born charges, since their principal values run from 2.68 to 3.84 for Cr and from −4.31 to −0.53 for O."]}, "run_times": {"this_property": ["r²SCAN DFPT Γ-point phonons, permittivity and Born charges with their ground state (16 atoms, 60 k-points, further k-points of its own for the field's response): 44 s on 16 vCPUs (AMD EPYC).", "r²SCAN DFPT Γ-point phonons with their ground state (16 atoms, 240 k-points): 1.9 min on 16 vCPUs (AMD EPYC).", "Together these used 42 vCPU-minutes."]}}